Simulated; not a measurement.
{"formula": "Sr4Au5Zn2", "space_group": "P2/m", "property": "plasma frequency and Fermi velocity", "method": {"name": "r²SCAN", "program": "The DFT code and BoltzTraP2 26.3.1", "known_error": "In our tests on 28 metals, its plasma frequencies missed the measured ones by 13% in the median and were mostly too high, most of all in the magnets Fe and FeSn, at 1.7 and 2.6 times the measured."}, "notes": ["BoltzTraP2 interpolated the bands from 1507 irreducible k-points. The sums over the Fermi surface are at 300 K, without spin–orbit coupling. The plasma frequency is Drude's, unscreened. All electrons are taken to have one mean free path λ, which isn't calculated. Correlations that make electrons heavier are left out."], "values": {"plasma_frequency_eV": 3.95, "rms_fermi_velocity_1e5_m_per_s": 6.11, "resistivity_times_mean_free_path_1e-16_ohm_m2": 21.0, "lowest_plasma_frequency_eV": 3.75, "highest_plasma_frequency_eV": 4.06, "resistivity_times_mean_free_path_along_best_axis_1e-16_ohm_m2": 19.7, "resistivity_times_mean_free_path_along_worst_axis_1e-16_ohm_m2": 22.9}, "structure": {"cell": {"a": 7.734, "b": 4.162, "c": 8.947, "beta": 93.08}, "sites": [["Sr", "2m", 0.2131, 0, 0.3523], ["Sr", "2m", 0.2706, 0, 0.8687], ["Au", "1b", 0, 0.5, 0], ["Au", "2n", 0.1126, 0.5, 0.6248], ["Au", "2n", 0.3831, 0.5, 0.1247], ["Zn", "2n", 0.4405, 0.5, 0.6243]], "relaxed_in": "r²SCAN", "starting_structure": "a calculated one from the Alexandria database"}, "ground_state": {"method": "r²SCAN", "program": "dft", "energy_above_hull_meV_per_atom": 58, "magnetic_order": "none"}, "notes_on_the_results": {"notes": ["The plasma frequency is 4.06 eV along b, 4.03 at 9° from [101] and 3.75 at 18° from [10−1], with a root mean square of 3.95. On their own k-mesh, these sums have 0.42 states per eV and atom at the Fermi level.", "The resistivity times λ is 19.7 × 10⁻¹⁶ Ω m² at 7° from [101], 20.7 along b and 22.9 at 16° from [10−1], with a harmonic mean of 21.0."]}, "run_times": {"this_property": ["r²SCAN single point with band energies, 8 runs (11 atoms, 168 k-points): from 11 s (bands at 207 k-points) to 73 s (bands at 320 k-points) on 16 vCPUs, summing to 5.0 min.", "BoltzTraP2, band interpolation and Boltzmann transport, 4 runs (11 atoms, 7 bands): from 6 s (80 irreducible k-points) to 15 s (1,507 irreducible k-points) on 4 vCPUs (AMD EPYC), summing to 37 s.", "Together these used 83 vCPU-minutes."]}}